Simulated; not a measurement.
{"formula": "PdS2", "space_group": "Pbca", "property": "relaxed structure and ground state", "method": {"name": "r²SCAN0", "program": "dft", "in_general": "The crystal is relaxed with density functional theory in a plane-wave PAW code, using r²SCAN0, a hybrid of r²SCAN with a quarter of exact exchange, with spin. DFT starts from a learned potential's guess (PET-MAD or PET-OMat) where that lies near the starting structure, and from the starting structure too where the guess goes far. A few collinear magnetic orders are tried wherever a moment survives, and the relaxation keeps the starting symmetry unless such an order lowers it. All this is at 0 K, for perfectly ordered crystals, without zero-point energy, spin–orbit coupling, a Hubbard U or long-range dispersion forces. Here r²SCAN relaxes each crystal first and searches its magnetic orders. r²SCAN0 then relaxes it again on a coarser k-mesh, and its energy is corrected to the usual mesh by the change that r²SCAN shows between the two. In HSE06, where we tested it, that leaves an error of about 2 meV per atom in an insulator, and up to 20 in a metal. Where both functionals give a crystal no moments and a gap of over 0.15 eV, and r²SCAN shows that the coarser mesh displaces its structure, that is corrected in the same way."}, "structure": {"cell": {"a": 5.434, "b": 5.522, "c": 8.11}, "sites": [["Pd", "4a", 0, 0, 0], ["S", "8c", 0.1045, 0.1101, 0.4237]], "relaxed_in": "r²SCAN0", "starting_structure": "a measured one from the Crystallography Open Database", "before_relaxation": {"space_group": "Pbca", "cell": {"a": 5.46, "b": 5.541, "c": 7.531}, "sites": [["Pd", "4a", 0, 0, 0], ["S", "8c", 0.107, 0.112, 0.425]]}}, "values": {"volume_Å3_per_atom": 20.28, "density_g_per_cm3": 4.65, "formation_energy_eV_per_atom": -0.45, "band_gap_eV": 2.21, "least_direct_gap_eV": 2.98, "magnetic_order": "none"}, "measured": ["Measured at an unlisted temperature: a = 5.460 Å, b = 5.541 Å and c = 7.531 Å (Grønvold and Røst, Acta Crystallographica 10, 329, 1957; COD 2310589). The relaxed volume is 6.8% larger. In the measured cell, the relaxed fractional coordinates put every atom within 0.02 Å of its measured place."], "notes_on_the_results": {"notes": ["Relaxed PdS₂: space group Pbca, 12 atoms in the primitive cell, 20.28 Å³ per atom, 4.65 g/cm³", "Neighbours: Pd has 4 S (2 at 2.31 and 2 at 2.32 Å) [PdS₄ square, angles 87 to 93°]. S has 1 S at 2.07 Å and 2 Pd at 2.31 and 2.32 Å. The shortest Pd–Pd distance is 3.87 Å.", "The strongest bonds, judged by their lengths, form layers, and the shortest contact between those is Pd–S at 3.54 Å.", "Formation energy: −0.450 eV per atom, from fcc Pd (space group Fm-3m, ferromagnetic in the lowest state that our search found in r²SCAN0, unlike the real metal) and orthorhombic S₈ (space group Fddd).", "Magnetism: no moments. No lower state with moments came from a search in r²SCAN, or from a start with high spins in r²SCAN0.", "r²SCAN had relaxed the crystal to 20.06 Å³ per atom.", "Band gap (r²SCAN0): 2.21 eV, indirect, from Γ to a point near k = (0.41, 0.47, 0.01). The least direct gap is 2.98 eV, at a point near k = (0.29, 0, 0). On this structure r²SCAN's gap is 0.57 eV, and its least direct gap is 1.35 eV. Here k is in the reciprocal axes of the conventional cell."]}, "run_times": {"this_calculation": ["r²SCAN single point, 4 runs (12 atoms): from 4 s (32 k-points) to 44 s (192 k-points) on 4 vCPUs, summing to 79 s.", "r²SCAN relaxation (12 atoms, 72 k-points, 9 steps): 71 s on 4 vCPUs (AMD EPYC).", "r²SCAN relaxation (12 atoms, 150 k-points, 2 steps): 4 s on 16 vCPUs (AMD EPYC).", "r²SCAN0 single point, 5 runs (12 atoms): from 37 s (32 k-points) to 2.3 min (32 k-points, spin-polarised) on 16 vCPUs (AMD EPYC), summing to 5.7 min.", "PBEsol+U single point (12 atoms, 18 k-points, spin-polarised): 7 s on 4 vCPUs (AMD EPYC).", "r²SCAN0 relaxation (12 atoms, 32 k-points, 6 steps): 2.7 min on 16 vCPUs (AMD EPYC).", "r²SCAN single point with band energies (12 atoms, 96 k-points, bands at 117 k-points): 16 s on 16 vCPUs (AMD EPYC).", "r²SCAN single point with band energies, 3 runs (12 atoms, 96 k-points): from 8 s (bands at 18 k-points) to 8 s (bands at 10 k-points) on 4 vCPUs (AMD EPYC), summing to 24 s.", "r²SCAN0 single point with band energies (12 atoms, 64 k-points, bands at 3 k-points): 53 s on 16 vCPUs (AMD EPYC).", "Together these used 2.8 vCPU-hours."]}}